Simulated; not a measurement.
{"formula": "Cs2CuBr5", "space_group": "I4mm", "property": "relaxed structure and formation energy", "method": {"name": "r²SCAN+rVV10", "program": "dft"}, "notes": ["A learned potential took the relaxation's first steps, and DFT finished it. No distortion of lower symmetry was looked for, except any that an order of spins or orbitals brings, so the crystal may be unstable against one.", "The hull is built from a list of measured and predicted phases of these elements, in the same method. Most of those were relaxed by a learned potential and then loosely by DFT, which in a few left the potential's cell as it was.", "In our tests the cohesive energies of 22 transition metals missed by 0.4 eV per atom on average, and a compound carries its elements' errors in proportion.", "A label such as Br1 counts that element's sites, in the structure's order.", "The formation energy is relative to bcc Cs, fcc Cu and solid Br₂.", "Our list of phases has no other structure of this formula, so none was compared."], "caution": "Some of these results are doubtful; see the notes after them.", "values": {"formation_energy_eV_per_atom": -1.192, "energy_above_hull_meV_per_atom": 40, "cohesive_energy_eV_per_atom": 2.83, "band_gap_eV": 0.41, "gap_is_direct": false, "least_direct_gap_eV": 0.57, "density_g_per_cm3": 4.27, "volume_Å3_per_atom": 35.46, "magnetic_order": "none", "dimensions_of_bonding": 3, "is_polar": true, "nearest_neighbours_Å": {"Cu–Br": 2.38, "Cs–Br": 3.66}, "neighbours": {"Cs": "10 Br (4 at 3.66, 4 at 3.69 and 2 at 3.77 Å)", "Cu": "5 Br (4 at 2.38 and 1 at 2.73 Å) [CuBr₅ square pyramid]", "Br1": "1 Cu at 2.73 Å and 4 Cs at 3.77 Å", "Br2": "1 Cu at 2.38 Å and 4 Cs (2 at 3.66 and 2 at 3.69 Å)"}, "lowest_mixture_of_other_formulas": [{"formula": "CsCuBr3", "space_group": "I4/mmm", "share_of_atoms": 0.625, "formation_energy_eV_per_atom": -1.117, "structure_is_by_analogy": true}, {"formula": "CsBr3", "space_group": "Pnma", "share_of_atoms": 0.25, "formation_energy_eV_per_atom": -1.102, "structure_is_from": "the Materials Project"}, {"formula": "CsBr", "space_group": "Pm-3m", "share_of_atoms": 0.125, "formation_energy_eV_per_atom": -2.06, "structure_is_from": "the Materials Project"}], "energy_above_that_mixture_meV_per_atom": 40}, "structure": {"cell": {"a": 7.478, "c": 10.148}, "sites": [["Cs", "4b", 0, 0.5, 0], ["Cu", "2a", 0, 0, 0.2201], ["Br", "2a", 0, 0, 0.9507], ["Br", "8c", 0.223, 0.223, 0.252]], "relaxed_in": "r²SCAN+rVV10", "before_relaxation": {"source": "a calculated one from the Alexandria database", "space_group": "I4mm", "cell": {"a": 7.791, "c": 10.198}, "sites": [["Cs", "4b", 0, 0.5, 0], ["Cu", "2a", 0, 0, 0.2225], ["Br", "2a", 0, 0, 0.9412], ["Br", "8c", 0.2165, 0.2165, 0.2528]]}}, "notes_on_the_results": {"notes": ["With a gap as narrow as this crystal's, r²SCAN+rVV10 can put the wrong valley lowest, as it does in Ge.", "The relaxed crystal is itself among the listed phases, one from Alexandria.", "No moments survive from a start with parallel spins.", "The band gap is indirect, from Γ to the zone-boundary point k = (0.5, 0.5, 0.5). The least direct gap lies at Γ. Here k is in the reciprocal axes of the conventional cell.", "In r²SCAN+rVV10, a gap as narrow as this crystal's is often half the real one, or less."], "on_the_method": {"known_error": "On compounds with a large volume per atom in our tests, it missed measured formation enthalpies by 0.06 eV per atom and volumes by 1.7% on average. Its competing phases and elements may have used any of our builds. Put on one zero, their energies agreed within 0.13 meV per atom in nine of ten, but about one magnetic run in fifty ended in another state."}}, "run_times": {"relaxation_and_ground_state": ["The learned potential PET-MAD, first guess at the structure, which DFT may not use (8 atoms): 15 s on 4 vCPUs (AMD EPYC).", "r²SCAN+rVV10 single point, 2 runs (8 atoms): 12 s (3×3×3 k-mesh, spin-polarised) and 23 s (128 k-points) on 4 vCPUs (Intel Xeon).", "r²SCAN+rVV10 relaxation (8 atoms, 75 k-points, 8 steps): 38 s on 4 vCPUs (Intel Xeon).", "r²SCAN+rVV10 relaxation (8 atoms, 5×5×5 k-mesh, 2 steps): 5 s on 16 vCPUs (AMD EPYC).", "r²SCAN+rVV10 single point with band energies, 2 runs (8 atoms, 75 k-points): 23 s (bands at 14 k-points) and 38 s (bands at 57 k-points) on 4 vCPUs (Intel Xeon).", "Together these used 11 vCPU-minutes."]}}